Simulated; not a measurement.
{"formula": "Ni3PtGa3Al", "space_group": "R3", "property": "optical response and colour of a metal", "method": {"name": "r²SCAN", "program": "dft", "known_error": "In our tests on 21 metals, its reflectance near 633 nm missed the measured one by 4 percentage points in the median, but by 19 to 28 in copper, TiN and AuAl₂, and in an earlier test by 38 in VN."}, "notes": ["The spectrum is that of independent particles, without local fields or spin–orbit coupling. The free electrons' damping isn't calculated, but taken as 0.1 eV. The transitions between bands are smeared by 0.1 eV, and their lifetimes, which would smooth peaks and dips, are left out.", "A reflectance is a flat surface's at normal incidence, and the colour is that of its mirror reflection in daylight. They and ε are means over polarisations. The film is free-standing and has that mean ε, and the sunlight is AM1.5G. The sphere is far smaller than the wavelength, and a value for a range is a mean over photon energy. The dip is the lowest clear local minimum from 390 to 750 nm, and its place is only rough.", "The lowest plasmon is taken as the first energy at which ε₁ rises through zero with an ε₂ under 2, or under 5 if that zero is sharp. The strongest peak of energy loss can lie far higher. Over 8 eV ε₁ often grazes zero, so the plasmon can be many eV wide, and another zero could have counted. Its energy hasn't been tested against measurement."], "values": {"unscreened_plasma_energy_of_free_electrons_eV": 3.07, "polarisation_of_plasmon_and_onset": "none, as they are those of the mean ε", "lowest_plasmon_eV": 17.91, "interband_onset_eV": null, "reflectance_percent": {"450 nm": 51, "550 nm": 52, "633 nm": 50, "650 nm": 50}, "permittivity_at_633_nm": {"ε1": 6.2, "ε2": 21}, "dip_in_reflectance": {"wavelength_nm": 690, "reflectance_percent": 49}, "interband_ε2": {"0.5 eV": 27, "0.75 eV": 54, "1 eV": 35, "1.25 eV": 31, "1.5 eV": 27, "2 eV": 21, "3 eV": 14, "5 eV": 11}, "colour_CIELAB": {"L*": 77, "a*": -2, "b*": 1, "C*": 3}, "sunlight_absorbed_by_an_opaque_piece_percent": 45, "daylight_through_a_10_nm_film_percent": 21, "width_of_hyperbolic_range_eV": 0.0, "absorption_of_a_small_sphere_in_water_um2_per_um3": {"400 to 700 nm": 13, "700 to 1350 nm": 5.0}, "mean_interband_ε2_from_800_to_2500_nm": 37}, "structure": {"cell": {"a": 6.62, "c": 8.173}, "sites": [["Ni", "9b", 0.0248, 0.7638, 0], ["Pt", "3a", 0, 0, 0.5203], ["Ga", "9b", 0.1011, 0.4028, 0.4396], ["Al", "3a", 0, 0, 0.2174]], "relaxed_in": "r²SCAN", "starting_structure": "a calculated one, made by putting other elements into a structure from the Materials Project or the Crystallography Open Database and relaxing it with the learned potential PET-OMat"}, "ground_state": {"method": "r²SCAN", "program": "dft", "energy_above_hull_meV_per_atom": 55, "magnetic_order": "none"}, "notes_on_the_results": {"notes": ["The free electrons' plasma energy is 3.07 eV (3.1 across c and 3.0 along c). The mean ε₁ first rises through zero at 0.42 eV, but with an ε₂ of 33 that is too damped to count as a plasmon. The lowest zero that is sharp, or has little loss, is the plasmon at 17.91 eV.", "Up to 8 eV, the mean ε₂ of the transitions between bands has a local peak of 56 at 0.7 eV. It is already over 1 at 0.3 eV, the lowest energy that is looked at, so no onset is given. A clear window, in which it stays under 1 just above the plasmon, is looked for only where the plasmon lies under 5 eV.", "At 633 nm, depending on the polarisation, it reflects 52% across c and 47% along c, a contrast of 5 points.", "The absorption of a small sphere of it in water has no strong, clear peak between 0.5 and 5 eV, but rises to 41 μm² per μm³ by 5 eV. The sphere's plasmon needs ε₁ near −3.5 and a small ε₂.", "From 2.43 eV to 2.97 eV, ε₁ is negative for one polarisation and positive for another, and that is the widest of several such stretches. But to count as hyperbolic it has to be larger in size than ε₂ in both, and no such range is 0.05 eV wide. Within that stretch it comes nearest at 2.72 eV, where ε is −2.3 + 16i across c and 3.5 + 16i along c."]}, "run_times": {"this_property": ["r²SCAN single point with independent-particle optics (8 atoms, 648 k-points, 113 bands, k·p interpolation between the k-points): 2.3 min on 4 vCPUs (AMD EPYC)."]}}